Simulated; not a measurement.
{"formula": "LaFeO3", "space_group": "Pnma", "property": "relaxed structure and ground state", "method": {"name": "r²SCAN", "program": "VASP 6.6.1", "in_general": "The crystal is relaxed with density functional theory in VASP, a plane-wave PAW code, using r²SCAN, a meta-GGA functional, with spin. DFT starts from a learned potential's guess (PET-MAD or PET-OMat) where that lies near the starting structure, and from the starting structure too where the guess goes far. A few collinear magnetic orders are tried wherever a moment survives, and the relaxation keeps the starting symmetry unless such an order lowers it. All this is at 0 K, for perfectly ordered crystals, without zero-point energy, spin–orbit coupling, a Hubbard U or long-range dispersion forces. VASP gives the energies, forces and stresses, and our own optimiser moves the atoms and the cell, with the stress corrected for the finite cutoff."}, "values": {"volume_Å3_per_atom": 12.3, "density_g_per_cm3": 6.56, "formation_energy_eV_per_atom": -2.801, "cohesive_energy_eV_per_atom": 6.2, "band_gap_eV": 1.76, "least_direct_gap_eV": 1.76, "magnetic_order": "antiferromagnetic", "net_spin_moment_μB_per_formula_unit": 0.0, "largest_atomic_spin_moment_μB": 3.82}, "structure": {"cell": {"a": 5.611, "b": 7.881, "c": 5.561}, "sites": [["La", "4c", 0.0382, 0.25, 0.4921], ["Fe", "4a", 0, 0, 0], ["O", "4c", 0.4819, 0.25, 0.5802], ["O", "8d", 0.2108, 0.5429, 0.7116]], "relaxed_in": "r²SCAN", "starting_structure": "a measured one from the Crystallography Open Database", "before_relaxation": {"space_group": "Pnma", "cell": {"a": 5.565, "b": 7.852, "c": 5.555}, "sites": [["La", "4c", 0.0289, 0.25, 0.4933], ["Fe", "4a", 0, 0, 0], ["O", "4c", 0.486, 0.25, 0.5741], ["O", "8d", 0.2173, 0.5394, 0.7182]]}}, "measured": ["Measured at 275 K: a = 5.565 Å, b = 7.852 Å and c = 5.555 Å (Dixon et al., Journal of Solid State Chemistry, 2015; COD 1561805). The relaxed volume is 1.3% larger. In the measured cell, the relaxed fractional coordinates put every atom within 0.06 Å of its measured place."], "notes_on_the_results": {"notes": ["Relaxed LaFeO₃: space group Pnma, 20 atoms in the primitive cell, 12.30 Å³ per atom, 6.56 g/cm³", "Neighbours: La has 10 O (8 at 2.40 to 2.79 and 2 at 3.16 to 3.20 Å) [2 more O at 3.38 Å]. Fe has 6 O (4 at 2.02 and 2 at 2.03 Å) [FeO₆ octahedron]. O1 has 2 Fe at 2.02 Å (154° apart) and 4 La (2 at 2.40 to 2.54 and 2 at 3.16 to 3.20 Å). O2 has 2 Fe at 2.02 and 2.03 Å (154° apart) and 3 La (1 at 2.43, 1 at 2.66 and 1 at 2.79 Å). The shortest La–Fe distance is 3.26 Å, La–La 3.89 Å and Fe–Fe 3.94 Å.", "Formation energy: −2.801 eV per atom, from double hcp La (space group P6_3/mmc), ferromagnetic bcc Fe (space group Im-3m) and O₂ molecules.", "Magnetism: antiferromagnetic, with no net moment. Spins are opposed in all of the Fe–Fe pairs at 3.95 Å and in none at 5.56 Å. The spins form alternating (110) layers, 2.3 Å apart. The pairs that O bridges at over 140° are Fe–O–Fe at 3.95 Å (154°), all opposed. The moments within atomic spheres, whose radii are about 0.4 of each atom's shortest bond and so grow with it, are Fe ±3.82 μB.", "This is the lowest state found from 18 collinear starts. On the structure relaxed from parallel spins, rougher runs with fewer k-points give the states these energies in meV per Fe, by the share of Fe–Fe pairs that are opposed: this order (all at 3.95 Å, none at 5.56 Å and none at 5.58 Å), −300; 5/6 at 3.95 Å, none at 5.56 Å and half at 5.58 Å, −260; 2/3 at 3.95 Å, none at 5.56 Å and half at 5.58 Å, −215; 2/3 at 3.95 Å, none at 5.56 Å and all at 5.58 Å, −215; parallel, 0. With the full k-points, this state lies 300 meV per Fe below parallel spins. Relaxing this state failed or led to another, so its structure is not its own minimum. The list leaves out further states, from −212 up. In the list, the state at 0 is a metal.", "Band gap (r²SCAN): 1.76 eV, direct, at the zone-boundary point k = (0, 0.5, 0.5). The conduction bands are as low at Γ, to within 0.01 eV. Here k is in the reciprocal axes of the conventional cell."]}, "run_times": {"this_calculation": ["VASP, r²SCAN single point, 5 runs (20 atoms, light settings): from 15 min (24 k-points, spin-polarised) to 37 min (64 k-points, spin-polarised) on 4 vCPUs (AMD EPYC), summing to 2.1 h.", "VASP, r²SCAN single point, 20 runs (spin-polarised): from 8.4 min (20 atoms, 72 k-points, light settings) to 3.3 h (40 atoms, 32 k-points, light settings) on 16 vCPUs, summing to 30 h.", "The learned potential PET-OMat, finite-difference Hessian to precondition DFT's relaxation, 6 runs (20 atoms): 9 to 16 s each on 4 vCPUs, summing to 75 s.", "VASP, r²SCAN relaxation, 5 runs (20 atoms, spin-polarised): from 48 min (54 k-points, 3 steps) to 99 min (24 k-points, 5 steps) on 16 vCPUs, summing to 5.5 h.", "VASP, r²SCAN relaxation, 2 runs (20 atoms, 96 k-points, spin-polarised): 80 min (3 steps) and 1.9 h (6 steps) on 32 vCPUs (AMD EPYC).", "VASP, r²SCAN single point with band energies (20 atoms, 90 k-points, bands at 187 k-points, spin-polarised): 2.5 h on 16 vCPUs (AMD EPYC).", "Together these used 718 vCPU-hours."]}}